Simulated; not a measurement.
{"formula": "SrCaMgZn", "space_group": "P4mm", "property": "Bader charges", "method": {"name": "r²SCAN, with Bader's analysis of the density", "program": "our DFT code", "known_error": "In our tests on over 100 crystals, our DFT code's and VASP's mean charges of an element differed by 0.01 e in the median, and by about 0.3 e at most, in perchlorates, where our DFT code's match a calculation with all the electrons."}, "notes": ["A Bader charge is not an oxidation state: in a salt it's usually smaller, and in an alloy it also counts how the atoms share the space.", "Our own script averages the atoms' charges, and gives any maximum of the density on a bond between two like atoms of a non-metal or metalloid to those atoms.", "Electrons between the atoms, as in an electride, count as an atom's unless the density has a maximum there."], "structure": {"cell": {"a": 3.852, "c": 8.141}, "sites": [["Sr", "1a", 0, 0, 0], ["Ca", "1a", 0, 0, 0.4464], ["Mg", "1b", 0.5, 0.5, 0.7025], ["Zn", "1b", 0.5, 0.5, 0.247]], "relaxed_in": "r²SCAN", "starting_structure": "a calculated one from the Alexandria database"}, "values": {"mean_charges_e": {"Sr": 1.18, "Ca": 1.24, "Mg": -0.91, "Zn": -1.51}, "mean_basin_volumes_Å3": {"Sr": 23.6, "Ca": 17.1, "Mg": 41.7, "Zn": 38.4}}, "ground_state": {"method": "r²SCAN", "program": "our DFT code", "energy_above_hull_meV_per_atom": 44, "magnetic_order": "none"}, "run_times": {"this_property": ["Our DFT code, r²SCAN single point with Bader charges (4 atoms, 1,728 k-points): 24 s on 4 vCPUs (AMD EPYC)."]}}